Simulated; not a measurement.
{"material": "amorphous AlN on Ge₇Sn", "family": "amorphous insulators on silicon, germanium and other cubic channels", "design": {"channel": "Ge7Sn", "host": "Al", "guest": null, "share": 0.2, "nitrogen": 1}, "what": "band alignment of amorphous AlN and Ge₇Sn(001), as the mean of 10 stacks", "method": "A stack is periodic, with two abrupt interfaces on Ge₇Sn(001), and has no native oxide, interlayer or hydrogen. No fixed charge is added. The insulator has just enough extra anions to take the electrons of the faces' cut bonds. The channel is an unstrained, ordered cell of eight atoms, and not a random alloy. The insulator was melted and quenched between the faces by the learned potential PET-MAD, with every mass set to 25 u, under restraints that keep the channel whole, its back bonds free of anions, the anions apart and the film unpolarised. Then r²SCAN relaxed it for up to about eight steps at one k-point, with the channel's inner planes held, and lined up the two sides by the potentials at their atoms. The insulator's edges are medians over 6 cells of the glass alone, which PET-MAD quenched and r²SCAN relaxed. They are from PBE0 with 1/ε∞ of exact exchange, in one snapshot of PET-MAD's zero-point and 300 K vibrations. The channel's edges are HSE06's at r²SCAN's lattice, with the valence edge raised as spin–orbit coupling raises r²SCAN's. The code is our DFT code, but for the channel's lattice and spin–orbit shift and the glass's ε∞, which are VASP's. VASP is version 6.6.1, in our patched build r9 for the channel, and our patched build r10 for the permittivity. Stacks and cells of the glass are tested by their structures, with limits of our own, and those that fail are left out of the means. A stack fails if no chain of bonds leads through its insulator, if it holds a molecule of N₂, or if it partly crystallised. A cell of the glass fails for either of the last two reasons, and also counts as partly crystallised if neighbouring cations' bond-order vectors q₆ overlap by over 0.5 on average. One with a bond between two anions is also run in r²SCAN on 2×2×2 k-points, and fails unless it has a gap of at least 0.5 eV there. Any that fail several tests are counted under only one. The method's own check against measurements was made without these tests. PET-MAD gives forces in two ways, as the gradient of its energy and by a quicker direct prediction, which needn't agree with it. The glass alone was quenched with the gradient. The stacks, and the glasses in the method's own check against measurements, were quenched with the direct forces. On average, the middles of the stacks' films are 95% as dense as the glass. In 1 of the 10 stacks that count, the film has a bond between two anions. In 9 of the 10 stacks that count, the potential bends inside the channel as if that had lost electrons to the film. The optical permittivity is from r²SCAN in VASP.", "check_against_measurements": {"summary": "This method failed its check, against internal photoemission from one group on 12 channels and photoemission from seven groups on silicon. Between channels, a change in the insulator's conduction edge over the channel's valence edge was 0.68 eV off (root mean square), where 0.5 was allowed and predicting no change gives 0.70. A change of insulator was 0.69 eV off for electrons, against 0.64, and 0.87 for holes, against 0.92. Without silica, both were about twice as far off as predicting no change. Against internal photoemission, the conduction edges of insulators other than silica lay 0.5 eV too low on silicon, on average, and 0.5 eV too high on germanium. Barriers for holes were 0.7 eV too high on average, and Al₂O₃'s and HfO₂'s on silicon 0.9 to 2.3 eV too high. Nine of the alloy channels weren't compared, SiGe among them. The channel's gap, which the barrier for electrons subtracts, is unchecked, as are the density, the permittivity and the bonds.", "properties": {}}, "caveats": ["The potential feels no long-range field, and it sets where the ions near the interface end up, and so the interface's dipole. Melting eight pairs again in r²SCAN moved their mean barriers by up to 0.7 eV, and the standard errors leave that out.", "A stack has a gap if r²SCAN gives it over 0.3 eV at its one k-point. The others are averaged in, and the mean is unsound if they are the majority.", "By our own rule, a cell is partly crystallised if its cations' strongest Bragg peak is over half a perfect crystal's. Glassy ones have 0.15 to 0.4 of it, and some lie between.", "The hybrid's gaps of these glasses can miss those of real films by about 2 eV either way. Silica's is 9.9 eV against a measured 8.9 (Afanas'ev and Stesmans, 2000)."], "caution": "Some of these results are doubtful; see the notes after them.", "percent_of_stacks_with_a_gap": 0.0, "channel_gap_ev": 0.019, "values": {"electron_barrier_ev": null, "hole_barrier_ev": null, "insulator_gap_ev": 3.704, "density_g_cm3": 2.978, "optical_permittivity": 4.407}, "standard_errors_of_sampling": {"electron_barrier_ev": null, "hole_barrier_ev": null, "insulator_gap_ev": 0.093, "density_g_cm3": 0.036, "optical_permittivity": 0.029}, "standard_deviation_between_stacks_ev": null, "with_the_glass_edges_from": {"r2scan": {"electron_barrier_ev": null, "hole_barrier_ev": null}, "hse06": {"electron_barrier_ev": null, "hole_barrier_ev": null}, "dielectric_dependent_pbe0_at_rest": {"electron_barrier_ev": null, "hole_barrier_ev": null}}, "tests_of_the_structures": {"stacks": {"calculated": 10, "passed": 10}, "cells_of_the_glass": {"calculated": 6, "passed": 6}}, "definitions": "The barrier for holes is the channel's valence edge less the insulator's, and that for electrons is the insulator's conduction edge less the channel's. By our own rule, the glass's valence edge passes over one filled level for every 20 anions, which in oxides usually puts it 0.2 to 0.7 eV under the highest, and with nitrogen can put it further. Its conduction edge passes over up to as many empty levels that are spread over fewer than ten atoms.", "notes_on_the_results": {"caveats": ["The channel has next to no gap in this calculation, and any that the real one has would lower the barrier for electrons."], "why_null": "Most of this design's stacks have no gap, so charge can cross their interfaces and pin the line-up. The mean barriers are left null, as are those of each stack with no gap. Values of electron_barrier_ev, hole_barrier_ev and standard_deviation_between_stacks_ev that aren't known to be sound are left out."}, "run_times": ["r²SCAN and HSE06 on the channel's crystal in our DFT code (8 atoms): 55 s on 16 vCPUs (Intel Xeon).", "melt and quench of the insulator on the channel with PET-MAD, 10 runs (289 atoms): 606 to 1,936 s each on 16 vCPUs (AMD EPYC, Intel Xeon).", "r²SCAN relaxation of the stack in our DFT code, 10 runs (289 atoms): 290 to 806 s each on 16 vCPUs (AMD EPYC, Intel Xeon).", "melt, quench and vibrations of the glass with PET-MAD, on its energy's gradient, 6 runs (142 atoms): 4,654 to 4,740 s each on 4 vCPUs (AMD EPYC).", "r²SCAN relaxation of the glass in our DFT code, 6 runs (142 atoms): 60 to 143 s each on 16 vCPUs (AMD EPYC, Intel Xeon).", "levels of the glass in our DFT code, once with HSE06 and twice with dielectric-dependent PBE0, 6 runs (142 atoms): 159 to 272 s each on 16 vCPUs (AMD EPYC, Intel Xeon)."]}